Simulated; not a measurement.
{"formula": "Y2TiIr2", "space_group": "C2/c", "property": "optical response and colour of a metal", "method": {"name": "r²SCAN", "program": "dft", "known_error": "In our tests on 21 metals, its reflectance near 633 nm missed the measured one by 4 percentage points in the median, but by 19 to 28 in copper, TiN and AuAl₂, and in an earlier test by 38 in VN."}, "notes": ["The spectrum is that of independent particles, without local fields or spin–orbit coupling. The free electrons' damping isn't calculated, but taken as 0.1 eV. The transitions between bands are smeared by 0.1 eV, and their lifetimes, which would smooth peaks and dips, are left out.", "A reflectance is a flat surface's at normal incidence, and the colour is that of its mirror reflection in daylight. They and ε are means over polarisations. The film is free-standing and has that mean ε, and the sunlight is AM1.5G. The sphere is far smaller than the wavelength, and a value for a range is a mean over photon energy.", "The lowest plasmon is taken as the first energy at which ε₁ rises through zero with an ε₂ under 2, or under 5 if that zero is sharp. The strongest peak of energy loss can lie far higher. Over 8 eV ε₁ often grazes zero, so the plasmon can be many eV wide, and another zero could have counted. Its energy hasn't been tested against measurement."], "values": {"unscreened_plasma_energy_of_free_electrons_eV": 2.39, "least_unscreened_plasma_energy_over_polarisations_eV": 2.13, "polarisation_of_plasmon_and_onset": "in the direction in which the crystal conducts best", "lowest_plasmon_eV": 13.4, "interband_onset_eV": null, "reflectance_percent": {"450 nm": 49, "550 nm": 47, "633 nm": 49, "650 nm": 49}, "permittivity_at_633_nm": {"ε1": 3.1, "ε2": 17}, "interband_ε2": {"0.5 eV": 74, "0.75 eV": 53, "1 eV": 34, "1.25 eV": 27, "1.5 eV": 23, "2 eV": 18, "3 eV": 16, "5 eV": 9.1}, "colour_CIELAB": {"L*": 75, "a*": 2, "b*": 0, "C*": 2}, "sunlight_absorbed_by_an_opaque_piece_percent": 45, "daylight_through_a_10_nm_film_percent": 27, "width_of_hyperbolic_range_eV": 0.0, "absorption_of_a_small_sphere_in_water_um2_per_um3": {"400 to 700 nm": 14, "700 to 1350 nm": 5.9}, "mean_interband_ε2_from_800_to_2500_nm": 39}, "structure": {"cell": {"a": 10.052, "b": 5.658, "c": 7.596, "beta": 102.42}, "sites": [["Y", "8f", 0.1464, 0.1332, 0.1456], ["Ti", "4e", 0, 0.6039, 0.25], ["Ir", "8f", 0.1338, 0.3576, 0.5003]], "relaxed_in": "r²SCAN", "starting_structure": "a calculated one from the Alexandria database"}, "ground_state": {"method": "r²SCAN", "program": "dft", "energy_above_hull_meV_per_atom": 25, "magnetic_order": "none"}, "notes_on_the_results": {"notes": ["The free electrons' plasma energy is 2.39 eV (2.8 at 5° from a, 2.2 along b and 2.1 nearly perpendicular to the ab plane). The plasmon is given for light polarised in the direction in which the crystal conducts best. That polarisation's ε₁ first rises through zero at 1.77 eV, but with an ε₂ of 17 that is too damped to count as a plasmon. The lowest zero that is sharp, or has little loss, is the plasmon at 13.40 eV.", "For light polarised in the direction in which the crystal conducts best, the ε₂ of the transitions between bands is already over 1 at 0.3 eV, the lowest energy that is looked at, so no onset is given. A clear window, in which it stays under 1 just above the plasmon, is looked for only where the plasmon lies under 5 eV.", "The absorption of a small sphere of it in water has no strong, clear peak between 0.5 and 5 eV, but rises to 57 μm² per μm³ by 5 eV. The sphere's plasmon needs ε₁ near −3.5 and a small ε₂.", "From 2.88 eV to 3.99 eV, ε₁ is negative for one polarisation and positive for another, and that is the widest of several such stretches. But to count as hyperbolic it has to be larger in size than ε₂ in both, and no such range is 0.05 eV wide. Within that stretch it comes nearest at 3.56 eV, where ε is −2.9 + 16i at 28° from c and 1.9 + 11i along b."]}, "run_times": {"this_property": ["r²SCAN single point with independent-particle optics (10 atoms, 300 k-points, 150-point k-mesh for the optics, 181 bands, k·p interpolation between the k-points): 45 s on 16 vCPUs (AMD EPYC)."]}}